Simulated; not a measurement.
{"formula": "La2RhP", "space_group": "Amm2", "property": "Bader charges", "method": {"name": "r²SCAN, with Bader's analysis of the density", "program": "our DFT code", "known_error": "In our tests on over 100 crystals, our DFT code's and VASP's mean charges of an element differed by 0.01 e in the median, and by about 0.3 e at most, in perchlorates, where our DFT code's match a calculation with all the electrons."}, "notes": ["Sites are numbered by element in the order of the structure's list, and are given only where an element's atoms differ by 0.05 e or more.", "A Bader charge is not an oxidation state: in a salt it's usually smaller, and in an alloy it also counts how the atoms share the space.", "Our own script averages the atoms' charges, and gives any maximum of the density on a bond between two like atoms of a non-metal or metalloid to those atoms.", "Electrons between the atoms, as in an electride, count as an atom's unless the density has a maximum there."], "values": {"mean_charges_e": {"La": 1.43, "Rh": -1.3, "P": -1.57}, "charges_of_unlike_sites_e": {"La1": 1.47, "La2": 1.4}, "mean_basin_volumes_Å3": {"La": 22.5, "Rh": 26.5, "P": 26.6}}, "structure": {"cell": {"a": 4.32, "b": 4.09, "c": 11.089}, "sites": [["La", "2a", 0, 0, 0], ["La", "2b", 0.5, 0, 0.2718], ["Rh", "2a", 0, 0, 0.7271], ["P", "2b", 0.5, 0, 0.5565]], "relaxed_in": "r²SCAN", "starting_structure": "a calculated one from the Alexandria database"}, "ground_state": {"method": "r²SCAN", "program": "our DFT code", "energy_above_hull_meV_per_atom": 124, "magnetic_order": "none"}, "run_times": {"this_property": ["Our DFT code, r²SCAN single point with Bader charges (4 atoms, 2,112 k-points): 46 s on 4 vCPUs (AMD EPYC)."]}}